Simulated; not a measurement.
{"title": "On α-AlF₃(01-12) with one added AlF₃ unit, In(CH₃)₃ hands one CH₃ to one Al atom, and leaves with one of the surface's halogen atoms", "sort": "barrier of a ligand exchange", "process": "A model of a step in thermal atomic layer etching. Materials and reagents are varied systematically, so this pair needn't be a known or workable etch.", "equation": "F* + In(CH₃)₃ → CH₃* + InF(CH₃)₂", "notation": "A star marks what is bound to the surface. Each gas is the one written molecule, though some would condense or form dimers, as those of Al and Ga do strongly.", "surface": "α-AlF₃(01-12) with one added AlF₃ unit. The reacting atom is the added Al. It starts with 5 F as neighbours, of which 1 F is terminal. Only paths that hand the ligand to that atom were searched.", "series": [{"series": "On fluorides and fluorinated surfaces, In(CH₃)₃ hands one CH₃ to a metal atom, and leaves with one of the surface's halogen atoms", "what_changes": "the surface", "here": "α-AlF₃(01-12) with one added AlF₃ unit"}, {"series": "On surfaces of AlF₃, In(CH₃)₃ hands one CH₃ to a metal atom, and leaves with one of the surface's halogen atoms", "what_changes": "the face or the site", "here": "α-AlF₃(01-12) with one added AlF₃ unit"}, {"series": "On α-AlF₃(01-12) with one added AlF₃ unit, a reagent hands one CH₃ to one Al atom, and leaves with one of the surface's halogen atoms", "what_changes": "the reagent", "here": "In(CH₃)₃"}, {"series": "On α-AlF₃(01-12) with one added AlF₃ unit, M(CH₃)₃ hands one CH₃ to one Al atom, and leaves with one of the surface's halogen atoms", "what_changes": "the central atom M", "here": "In"}], "method": {"slab": "The slab was cut from the crystal, at r²SCAN+rVV10's lattice, as a stoichiometric and nonpolar one whose ending the learned potential PET-MAD chose. Both its sides were relaxed in r²SCAN+rVV10 before its lowest atoms were held. One formula unit was then put on top, in the lowest place that the potential found, as a model of a rough surface. For this record DFT relaxed all but the 56 held atoms of the slab's 196 (Al₄₉F₁₄₇), in a periodic cell of 13.87 by 13.87 Å at 88° (1.92 nm²) that is 30 Å high.", "dft": "Plane-wave PAW DFT, with a cutoff of 570 eV (around which the plane waves fade out), the Γ point alone, Gaussian smearing of 0.02 eV and a dipole correction. Each gas is one molecule in a box, at the same cutoff. Structures were converged on r²SCAN+rVV10's own forces, to 0.03 eV/Å unless a doubt says otherwise, by our optimiser, in which a learned potential only chooses the next point. Each energy is then a single point with a search for lower electronic states, magnetic ones included. The values in HSE06-D3(BJ), rev-vdW-DF2, RPBE and ωB97M-V are such single points on r²SCAN+rVV10's structures, and not those methods' own minima or saddles. RPBE has no dispersion term, so can put a state that dispersion binds, as it does a large adsorbed molecule, far too high. The values on a finer k-mesh are single points on the same structures.", "search": "Paths were searched with the potential PET-MAD (PET-MAD-S 1.6, learned from r²SCAN without spin), with D3(BJ) added. From 45 choices of reacting atoms it relaxed 224 poses with the bonds half made, tried to climb from 44 of them to saddles, and drove the bonds from 20 other starts, and found 26 paths, repeats included. The choices were of these sorts: In goes to a terminal F of the same Al atom; In goes to a bridging F of the same Al atom; In goes to a bridging F that isn't bonded to that Al atom. 3 of the lowest paths were then tried in DFT. The record gives one that runs downhill from the gas if there is one, and otherwise the lowest, preferring those without side reactions. Each saddle has a negative curvature in DFT, and was followed down on both sides. A lower path, or another reaction altogether, may exist. Any barrier between the gas and the path's start wasn't searched for in DFT. Where a path's products lie above its saddle, it was ranked mostly by their energy in the potential. The potential also searched for deeper bound states, from about 30 starts in which the ligand had already passed.", "zero_point_terms": "They are harmonic, from the vibrations of 19 atoms at and around the reacting bonds, with all the others held.", "warnings": "The optimiser's points go through the program's interface for dynamics, which can warn of a trajectory's energy whenever the search jumps to an unrelated structure. A real change of electronic state at a given structure shows against its single point, and is then listed as a doubt."}, "known_errors": ["This sort missed our check against the temperatures at which chlorosilanes begin to exchange Cl for F on fluoride powders, which tests only an order. Over 14 cases, the path's highest point over the free reagent in r²SCAN+rVV10 put 16 of 22 like pairs (73%) in the measured order, where the mark was 75% and chance gives 50%. No other reagent or sort of surface was tested. Si(CH₃)₄, which doesn't react, lay above SiCl₄ on 5 of the 5 fluorides that have both values, where the mark was 5 of 6. No single step's measured barrier was found.", "A search with twice the effort and another seed led DFT to a highest saddle or a product over 0.1 eV lower in 8 of 28 repeated cases (by up to 1.19 eV), and to another sort of outcome in 3. On bare oxides alone, it found a lower one in 4 of 7. A finer k-mesh changed 14 cases' energies by 0.003 eV on average (0.4% of their mean size), and by at most 0.01.", "Molecules and crystals passed our check of the changes between like cases, against measured or tabulated enthalpies, which include the vibrations that these energies lack. r²SCAN+rVV10's mean errors, with their shares of the enthalpies' mean size, were 0.17 eV (5%) for 19 sublimations of halides, 0.10 eV (9%) for 13 gaseous dimers and adducts, 0.31 eV (33%) for 9 gas reactions that each exchange two to four F for Cl (half of it from InF₃ alone) and 0.33 eV (35%) for 4 reactions that form gaseous acetylacetonates. In the first two groups its values mostly lie above the enthalpies. On r²SCAN+rVV10's structures the four shares were 4, 8, 50 and 52% in HSE06-D3(BJ); 11, 10, 39 and 46% in rev-vdW-DF2; 43, 42, 41 and 53% in RPBE; 4, 5, 35 and 24% in ωB97M-V.", "Energies are electronic ones, extrapolated to no smearing, with no zero-point, thermal or entropy terms and no spin–orbit coupling. They hold for this slab and coverage, and the slab's size wasn't varied for this case."], "doubts": ["Some of these results are doubtful; see the notes after them."], "reacting_bonds": {"site_and_mechanism": "In goes to a terminal F of the same Al atom", "bonds_to_form": ["C198–Al193", "In197–F195"], "bonds_to_break": ["In197–C198"], "bonds_free_to_break_or_stay": ["F195–Al193"]}, "outcome": "One saddle was found on the path. The path's end lies 0.31 eV above the saddle, so the whole step needs more than its barrier. This path's largest rise is from the adsorbed complex to the products apart. Off this path, a larger rise is the leaving molecule's desorption (with any later settling of the surface), after the exchange, from the most strongly bound state that a separate search found.", "values": [{"quantity": "barrier, for a part of the step", "definition": "The energy of the saddle less that of the adsorbed complex. The path itself starts 1.30 eV above the latter, and no barrier between those two was calculated.", "eV": {"r²SCAN+rVV10": 1.81, "HSE06-D3(BJ)": 1.74, "rev-vdW-DF2": 1.64, "RPBE": 1.21, "ωB97M-V": 1.73, "r²SCAN+rVV10 on a finer k-mesh": 1.81}, "agreement": "The slab's 4 methods with dispersion span 0.17 eV, or 9% of r²SCAN+rVV10's value.", "zero_point_term_to_add_eV": {"r²SCAN+rVV10": -0.08}}, {"quantity": "saddle's energy from the gas, for a part of the step", "definition": "The energy of the saddle less that of the reactants apart. It's negative where the saddle lies below the gas's level.", "eV": {"r²SCAN+rVV10": -0.07, "HSE06-D3(BJ)": 0.03, "rev-vdW-DF2": 0.09, "RPBE": 0.72, "ωB97M-V": -0.01, "r²SCAN+rVV10 on a finer k-mesh": -0.07}, "agreement": "The slab's 4 methods with dispersion disagree on the sign, and span 0.16 eV. RPBE, without dispersion, has the opposite sign to r²SCAN+rVV10.", "zero_point_term_to_add_eV": {"r²SCAN+rVV10": 0.04}}, {"quantity": "largest rise", "definition": "Each method's own largest rise from one state to a later one, between the reactants and the products, among the path's states that it calculated. In r²SCAN+rVV10 it's from the adsorbed complex to the products apart.", "eV": {"r²SCAN+rVV10": 2.36, "HSE06-D3(BJ)": 2.2, "rev-vdW-DF2": 1.94, "RPBE": 1.21, "ωB97M-V": 2.26, "r²SCAN+rVV10 on a finer k-mesh": 2.36}, "agreement": "The slab's 4 methods with dispersion span 0.42 eV, or 18% of r²SCAN+rVV10's value.", "zero_point_term_to_add_eV": {"r²SCAN+rVV10": -0.11}}, {"quantity": "adsorption energy", "definition": "The energy of the adsorbed complex less that of the reactants apart. It's negative where the gas binds. That state is a chemically bound adduct, with In197–F180 formed. Only places near the reacting sites were searched.", "eV": {"r²SCAN+rVV10": -1.88, "HSE06-D3(BJ)": -1.71, "rev-vdW-DF2": -1.55, "RPBE": -0.49, "ωB97M-V": -1.74, "r²SCAN+rVV10 on a finer k-mesh": -1.88}, "agreement": "The slab's 4 methods with dispersion agree on the sign, and span 0.33 eV, or 18% of r²SCAN+rVV10's value. RPBE, without dispersion, has the same sign as r²SCAN+rVV10.", "zero_point_term_to_add_eV": {"r²SCAN+rVV10": 0.11}}, {"quantity": "reaction energy", "definition": "The energy of the products apart less that of the reactants apart. It's negative where the step releases energy. The surface after was relaxed from this path's end, and may not be in its lowest form.", "eV": {"r²SCAN+rVV10": 0.48, "HSE06-D3(BJ)": 0.49, "rev-vdW-DF2": 0.39, "RPBE": 0.37, "ωB97M-V": 0.51, "r²SCAN+rVV10 on a finer k-mesh": 0.48}, "agreement": "The slab's 4 methods with dispersion agree on the sign, and span 0.12 eV, or 25% of r²SCAN+rVV10's value. RPBE, without dispersion, has the same sign as r²SCAN+rVV10.", "zero_point_term_to_add_eV": {"r²SCAN+rVV10": 0.0}}, {"quantity": "reaction energy before anything leaves", "definition": "The energy of the path's end less that of the reactants apart.", "eV": {"r²SCAN+rVV10": 0.24, "HSE06-D3(BJ)": 0.25, "rev-vdW-DF2": 0.23, "RPBE": 0.44, "ωB97M-V": 0.29, "r²SCAN+rVV10 on a finer k-mesh": 0.24}, "agreement": "The slab's 4 methods with dispersion agree on the sign, and span 0.06 eV, or 25% of r²SCAN+rVV10's value. RPBE, without dispersion, has the same sign as r²SCAN+rVV10.", "zero_point_term_to_add_eV": {"r²SCAN+rVV10": 0.03}}, {"quantity": "desorption energy of what leaves", "definition": "The energy of the products apart less that of the path's end. It includes the surface's relaxation afterwards, and no barrier to it was searched for.", "eV": {"r²SCAN+rVV10": 0.25, "HSE06-D3(BJ)": 0.25, "rev-vdW-DF2": 0.16, "RPBE": -0.07, "ωB97M-V": 0.22, "r²SCAN+rVV10 on a finer k-mesh": 0.25}, "agreement": "The slab's 4 methods with dispersion agree on the sign, and span 0.09 eV, or 36% of r²SCAN+rVV10's value. RPBE, without dispersion, has the opposite sign to r²SCAN+rVV10.", "zero_point_term_to_add_eV": {"r²SCAN+rVV10": -0.03}}, {"quantity": "energy of the deepest bound state that a separate search found", "definition": "From the reactants apart. The potential proposed it, and DFT relaxed it. The way into it wasn't calculated. In it the exchange is done, and the molecule that is to leave is still adsorbed. It has the bonds Al42–F195 1.74, F179–In197 2.26, Al193–C198 1.92, F195–In197 2.18, In197–C202 2.12 and In197–C206 2.12 Å.", "eV": {"r²SCAN+rVV10": -2.78, "HSE06-D3(BJ)": -2.62, "rev-vdW-DF2": -2.46, "RPBE": -1.54, "ωB97M-V": -2.68, "r²SCAN+rVV10 on a finer k-mesh": -2.78}, "agreement": "The slab's 4 methods with dispersion agree on the sign, and span 0.32 eV, or 12% of r²SCAN+rVV10's value. RPBE, without dispersion, has the same sign as r²SCAN+rVV10."}, {"quantity": "rise from that state", "definition": "The energy of the leaving gas and the surface after the step, less that state's. It is the leaving molecule's desorption (with any later settling of the surface), after the exchange, from the most strongly bound state that a separate search found. It matters only if the molecule reaches that state. The other values count from the path's own states.", "eV": {"r²SCAN+rVV10": 3.27, "HSE06-D3(BJ)": 3.11, "rev-vdW-DF2": 2.85, "RPBE": 1.9, "ωB97M-V": 3.19, "r²SCAN+rVV10 on a finer k-mesh": 3.27}, "agreement": "The slab's 4 methods with dispersion span 0.42 eV, or 13% of r²SCAN+rVV10's value."}], "notes": ["Where two minima follow each other on the path, the saddle between them wasn't located. They can differ in conformation or in bonding.", "No rate is given, since the barrier or the vibrations that were calculated don't support one."], "states": {"about": "All of these are r²SCAN+rVV10's, unless a key names another method. An atom's number is its place in the cell, and a bonded neighbour is any atom within about 1.3 times the sum of the covalent radii, which at a saddle can be a mere contact. Energies count from the surface before the step, with any arriving gas far away. An imaginary wavenumber is from DFT's curvature along a direction that the optimiser's model gave, so its size is a lower limit. Stiff vibrations are the harmonic ones above 1300 cm⁻¹, of the atoms around the reacting bonds alone. A slab's gap and edges are those of the whole thin slab at its k-points, surface states and underside included, so they aren't the material's own. Where a molecule has no bound empty level, its LUMO is a state of its box. The dipole is the whole cell's, and is positive where its positive end is on top.", "in_order": [{"state": "the surface before the step", "is": "a minimum", "lengths_Å": {"F195–Al193": 1.63}, "bonded_neighbours_Å": {"Al193": "F195 1.63, F181 1.83, F196 1.84, F194 1.84, F183 1.85", "F195": "Al193 1.63"}, "bader_charges_e": {"Al193": 2.64, "F195": -0.86}, "gap_eV": {"r²SCAN+rVV10": 6.67, "HSE06-D3(BJ)": 8.11}, "band_edges_from_the_vacuum_eV": {"r²SCAN+rVV10": {"highest_filled": -9.94, "lowest_empty": -3.27}, "HSE06-D3(BJ)": {"highest_filled": -11.13, "lowest_empty": -3.02}}, "dipole_e_Å": 0.18}, {"state": "the arriving gas", "is": "a molecule of InC₃H₉", "lengths_Å": {"In197–C198": 2.17}, "bonded_neighbours_Å": {"In197": "C198 2.17, C202 2.17, C206 2.17", "C198": "H199 1.09, H200 1.09, H201 1.09, In197 2.17"}, "bader_charges_e": {"In197": 1.23, "C198": -0.38}, "homo_lumo_gap_eV": {"r²SCAN+rVV10": 4.75, "HSE06-D3(BJ)": 5.39}}, {"state": "the adsorbed complex", "is": "a minimum off the path, the lowest that was found with the gas whole, which may lie at another site", "energy_eV": -1.88, "lengths_Å": {"In197–C198": 2.6, "C198–Al31": 2.02, "In197–F180": 2.24}, "bonded_neighbours_Å": {"Al31": "F141 1.81, F143 1.82, F140 1.84, F144 1.87, F142 1.88, C198 2.02", "F180": "Al36 1.74, In197 2.24", "In197": "C202 2.13, C206 2.14, C198 2.60, F180 2.24", "C198": "H199 1.09, H201 1.09, H200 1.10, Al31 2.02, In197 2.60"}, "bader_charges_e": {"Al31": 2.61, "F180": -0.86, "In197": 1.38, "C198": -0.65, "sum over the atoms from the gas": 0.12}, "gap_eV": {"r²SCAN+rVV10": 5.02, "HSE06-D3(BJ)": 5.85}, "dipole_e_Å": 1.4, "other_bonds_since_the_reactants": "Al31–C198 and F180–In197 formed"}, {"state": "the path's start", "is": "a minimum", "energy_eV": -0.57, "lengths_Å": {"C198–Al193": 3.96, "In197–F195": 2.58, "In197–C198": 2.18, "F195–Al193": 1.65}}, {"state": "the saddle", "is": "a saddle", "energy_eV": -0.07, "lengths_Å": {"C198–Al193": 2.56, "In197–F195": 2.33, "In197–C198": 2.29, "F195–Al193": 1.7}, "angles_deg": {"In197–C198–Al193": 78, "F195–Al193–C198": 82, "C198–In197–F195": 77, "Al193–F195–In197": 97}, "imaginary_wavenumber_per_cm": 116, "bonded_neighbours_Å": {"Al193": "F195 1.70, F183 1.86, F181 1.88, F196 1.88, F194 1.94", "F195": "Al193 1.70, In197 2.33", "In197": "C202 2.14, C206 2.16, C198 2.29, F195 2.33", "C198": "H201 1.09, H199 1.09, H200 1.10, In197 2.29"}, "bader_charges_e": {"Al193": 2.63, "F195": -0.87, "In197": 1.32, "C198": -0.55}, "gap_eV": {"r²SCAN+rVV10": 4.02, "HSE06-D3(BJ)": 4.81}, "dipole_e_Å": 0.89}, {"state": "intermediate 1", "is": "a minimum", "energy_eV": -0.54, "lengths_Å": {"C198–Al193": 1.99, "In197–F195": 2.22, "In197–C198": 2.7, "F195–Al193": 1.76}, "other_bonds_since_the_reactants": "Al193–F196 parted"}, {"state": "the path's end", "is": "a minimum", "energy_eV": 0.24, "lengths_Å": {"C198–Al193": 1.92, "In197–F195": 2.0, "In197–C198": 3.09, "F195–Al193": 4.46}, "bonded_neighbours_Å": {"Al193": "F181 1.85, F194 1.87, F196 1.88, F183 1.89, C198 1.92", "F195": "In197 2.00", "In197": "F195 2.00, C202 2.14, C206 2.14", "C198": "H201 1.09, H199 1.10, H200 1.10, Al193 1.92"}, "bader_charges_e": {"Al193": 2.56, "F195": -0.78, "In197": 1.42, "C198": -0.78}, "gap_eV": {"r²SCAN+rVV10": 3.94, "HSE06-D3(BJ)": 4.81}, "dipole_e_Å": 0.8}, {"state": "the surface after the step", "is": "a minimum", "lengths_Å": {"C198–Al193": 1.91}, "stiff_vibrations_per_cm": [1449, 1451, 3027, 3104, 3108], "bonded_neighbours_Å": {"Al193": "F181 1.85, F194 1.88, F196 1.88, F183 1.89, C198 1.91", "C198": "H201 1.09, H199 1.09, H200 1.09, Al193 1.91"}, "bader_charges_e": {"Al193": 2.55, "C198": -0.77}, "gap_eV": {"r²SCAN+rVV10": 5.41, "HSE06-D3(BJ)": 6.39}, "band_edges_from_the_vacuum_eV": {"r²SCAN+rVV10": {"highest_filled": -8.26, "lowest_empty": -2.85}, "HSE06-D3(BJ)": {"highest_filled": -8.98, "lowest_empty": -2.6}}, "dipole_e_Å": 0.63}, {"state": "the leaving gas", "is": "a molecule of InC₂H₆F", "lengths_Å": {"In197–F195": 1.99}, "bonded_neighbours_Å": {"F195": "In197 1.99", "In197": "F195 1.99, C206 2.13, C202 2.13"}, "bader_charges_e": {"F195": -0.77, "In197": 1.41}, "homo_lumo_gap_eV": {"r²SCAN+rVV10": 5.31, "HSE06-D3(BJ)": 6.0}}]}, "structures": {"about": "Positions in Å of the reacting groups and the atoms that hold them, with the vacuum along +z. The minima and saddles are r²SCAN+rVV10's. The slab is periodic in its plane, so two bonded atoms may be printed a cell apart.", "the path's start": "F181 3.49 0.81 16.37; F183 1.05 3.36 16.58; Al193 2.31 2.06 16.95; F194 1.07 0.82 16.42; F195 2.44 2.05 18.60; F196 3.59 3.24 16.39; In197 4.63 2.88 19.66; C198 4.24 4.90 18.93; H199 3.20 4.98 18.59; H200 4.38 5.64 19.72; H201 4.90 5.15 18.10; C202 4.12 2.26 21.66; H203 4.17 1.17 21.76; H204 4.82 2.69 22.38; H205 3.12 2.59 21.92; C206 5.82 1.59 18.36; H207 5.49 0.55 18.40; H208 5.79 1.95 17.33; H209 6.86 1.63 18.69", "the saddle": "F181 3.50 0.86 16.36; F183 1.04 3.32 16.58; Al193 2.34 2.11 17.14; F194 1.07 0.85 16.37; F195 2.28 1.18 18.56; F196 3.64 3.21 16.36; In197 3.84 2.41 19.78; C198 2.53 4.02 18.81; H199 1.46 3.94 19.02; H200 2.90 4.68 19.62; H201 2.70 4.63 17.92; C202 3.14 2.20 21.79; H203 3.10 1.15 22.06; H204 3.82 2.71 22.49; H205 2.15 2.64 21.89; C206 5.62 1.82 18.71; H207 5.42 0.89 18.18; H208 5.92 2.59 18.00; H209 6.44 1.65 19.40", "the path's end": "F181 3.51 0.83 16.38; F183 1.04 3.38 16.58; Al193 2.30 2.06 17.04; F194 1.07 0.81 16.41; F195 3.17 -0.94 20.23; F196 3.60 3.26 16.40; In197 4.16 0.58 21.07; C198 2.41 1.99 18.96; H199 2.32 0.94 19.27; H200 3.39 2.39 19.25; H201 1.65 2.57 19.48; C202 3.00 1.22 22.75; H203 2.90 0.39 23.44; H204 3.45 2.07 23.26; H205 2.01 1.50 22.38; C206 5.98 0.75 19.97; H207 5.89 0.12 19.08; H208 6.18 1.78 19.67; H209 6.82 0.40 20.57", "the deeper bound state": "Al42 3.75 -3.15 14.74; F179 6.93 -2.72 16.51; F181 3.51 0.84 16.38; F183 1.03 3.38 16.58; Al193 2.30 2.07 17.05; F194 1.06 0.82 16.40; F195 4.18 -3.41 16.41; F196 3.59 3.27 16.41; In197 5.52 -3.41 18.13; C198 2.39 1.99 18.96; H199 3.41 2.17 19.30; H200 1.75 2.73 19.44; H201 2.10 1.01 19.33; C202 6.14 -5.43 18.23; H203 5.44 -6.01 17.62; H204 7.15 -5.51 17.84; H205 6.12 -5.80 19.25; C206 4.96 -1.49 18.83; H207 5.66 -1.10 19.56; H208 4.92 -0.83 17.97; H209 3.97 -1.54 19.28"}, "notes_on_the_results": {"doubts": ["In197–C198 parted between intermediate 1 and the path's end, where no saddle was located, so the saddles given are those of other parts of the step.", "The path's start lies 1.30 eV above the adsorbed complex. No path up to it was converged, so a higher saddle may lie there.", "The barrier counts from a state in which one of the gas's ligands is also bonded to another metal atom than the reacting one, and so includes its release from there.", "In the adsorbed complex, from which the barrier counts, the gas is bonded to Al31 and F180 and not to the reacting site. In r²SCAN+rVV10 1.30 eV of that value is its move from there to the path's start."]}, "run_times": ["search for a molecule's low forms with the learned potential OrbMol-v2, 2 runs (10 to 13 atoms): 16 to 18 s each on 8 vCPUs (AMD EPYC).", "search for the step's paths with the learned potential PET-MAD and D3(BJ) (209 atoms): 17,652 s on 16 vCPUs (AMD EPYC).", "r²SCAN+rVV10 relaxation, with the learned potential PET-MAD choosing the steps, 12 runs (196 to 209 atoms): 115 to 1,252 s each on 16 vCPUs (AMD EPYC, Intel Xeon).", "r²SCAN+rVV10 single point, with a search for lower electronic states, 20 runs (196 to 209 atoms): 101 to 885 s each on 16 vCPUs (AMD EPYC, AMD EPYC 9755, Intel Xeon).", "r²SCAN+rVV10 relaxation of a molecule in the DFT code, with the learned potential PET-MAD choosing the steps, 3 runs (10 to 13 atoms): 26 to 37 s each on 8 vCPUs (AMD EPYC).", "r²SCAN+rVV10 single point of a molecule in the DFT code, with a search for lower electronic states, 9 runs (10 to 13 atoms): 28 to 108 s each on 8 vCPUs (AMD EPYC, Intel Xeon).", "r²SCAN+rVV10 search for saddles and their ends in the DFT code, with the learned potential PET-MAD choosing the steps (209 atoms): 13,192 s on 16 vCPUs (Intel Xeon).", "rev-vdW-DF2 single point of a molecule in the DFT code, with a search for lower electronic states, 4 runs (10 to 13 atoms): 19 to 43 s each on 8 vCPUs (AMD EPYC).", "RPBE single point of a molecule in the DFT code, with a search for lower electronic states, 4 runs (10 to 13 atoms): 10 to 28 s each on 8 vCPUs (AMD EPYC).", "HSE06-D3(BJ) single point of a molecule in the DFT code, with a search for lower electronic states, 3 runs (10 to 13 atoms): 25 to 63 s each on 8 vCPUs (AMD EPYC).", "ωB97M-V single point of a molecule in the DFT code, with a search for lower electronic states, 2 runs (10 to 13 atoms): 60 to 87 s each on 8 vCPUs (AMD EPYC).", "rev-vdW-DF2 single point, with a search for lower electronic states, 4 runs (196 to 209 atoms): 75 to 110 s each on 16 vCPUs (AMD EPYC).", "RPBE single point, with a search for lower electronic states, 4 runs (196 to 209 atoms): 74 to 146 s each on 16 vCPUs (AMD EPYC, Intel Xeon).", "HSE06-D3(BJ) single point, with a search for lower electronic states, 3 runs (196 to 199 atoms): 17 to 22 s each on one H200.", "ωB97M-V single point, with a search for lower electronic states, 2 runs (196 to 209 atoms): 44 to 52 s each on one H100.", "rev-vdW-DF2 single points on 4 structures in the DFT code, with a search for lower electronic states (209 atoms): 952 s on 16 vCPUs (Intel Xeon).", "RPBE single points on 4 structures in the DFT code, with a search for lower electronic states (209 atoms): 299 s on 16 vCPUs (AMD EPYC).", "HSE06-D3(BJ) single points on 4 structures in the DFT code, with a search for lower electronic states (209 atoms): 83 s on one H100.", "ωB97M-V single points on 4 structures in the DFT code, with a search for lower electronic states (209 atoms): 215 s on one H100.", "a run of the DFT code that needed more memory (199 atoms): 398 s on 16 vCPUs (AMD EPYC).", "r²SCAN+rVV10 single points on 4 structures in the DFT code, with a search for lower electronic states (209 atoms): 762 s on 32 vCPUs (AMD EPYC).", "r²SCAN+rVV10 force constants by finite differences in the DFT code, 5 runs (196 to 209 atoms): 732 to 4,409 s each on 16 vCPUs (AMD EPYC, Intel Xeon).", "r²SCAN+rVV10 force constants by finite differences in the DFT code, 2 runs (10 to 13 atoms): 319 to 560 s each on 8 vCPUs (AMD EPYC).", "search for bound states with the learned potential PET-MAD and D3(BJ) (209 atoms): 1,040 s on 16 vCPUs (AMD EPYC).", "HSE06-D3(BJ) single point, with a search for lower electronic states (209 atoms): 24 s on one H100.", "ωB97M-V single point, with a search for lower electronic states, 2 runs (196 to 199 atoms): 52 to 60 s each on one H200.", "search for low forms with the learned potential PET-MAD and D3(BJ) (199 atoms): 2,636 s on 16 vCPUs (Intel Xeon).", "r²SCAN+rVV10 relaxation of a molecule in the DFT code, with the learned potential OrbMol-v2 choosing the steps, 2 runs (10 to 13 atoms): 21 to 29 s each on 16 vCPUs (AMD EPYC).", "HSE06-D3(BJ) single point of a molecule in the DFT code, with a search for lower electronic states (13 atoms): 15 s on one H200.", "ωB97M-V single point of a molecule in the DFT code, with a search for lower electronic states, 2 runs (10 to 13 atoms): 16 to 29 s each on one H200.", "a run of the DFT code that needed more memory (10 atoms): 86 s on 8 vCPUs (AMD EPYC)."]}